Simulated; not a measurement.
{"formula": "Y2Si2O7", "space_group": "Pnma", "property": "Seebeck coefficient against doping and temperature", "of": {"carriers": "holes"}, "method": {"name": "Boltzmann equation at a constant relaxation time, on r²SCAN's bands with spin–orbit coupling", "program": "The DFT code and BoltzTraP2 26.3.1", "known_error": "In our only tests with gaps over 1 eV in r²SCAN, on three oxides and TiCoSb, whose gaps reach 2.2 eV, it fell short of all 14 measured coefficients, typically by a third. Our checks add no k-points between the lines that a note describes, so a value can occasionally be off by several times what they show, above all where many bands cross near an edge, as in a supercell."}, "notes": ["Each mass is that of one parabolic band with as many holes and the same conductivity or Seebeck coefficient.", "While one sign of carrier conducts, the coefficient depends on how the relaxation time changes with energy, and not on its length. The second set of values has scattering in proportion to the density of states, which in doped crystals missed measurements by more, nearly always falling short, and sometimes had the wrong sign.", "The highest power factor is sought among the dopings of 10¹⁷ to 10²¹ per cm³ that give the coefficient the carriers' own sign, and leave the Fermi level within 0.5 eV of the gap.", "Doping only moves the Fermi level in the static crystal's bands, which is crude at 10²¹ per cm³. Phonon drag and polarons are left out, and whether the crystal can be so doped or so heated isn't calculated.", "The remaining notes are on the crystal's structure and ground state.", "The gap in r²SCAN is typically 20 to 30% too narrow, by our tests."], "caution": "Some of these results are doubtful; see the notes after them.", "values": {"net_doping_per_cm3": [1e+18, 1e+19, 1e+20, 1e+21], "seebeck_coefficient_microvolt_per_K": {"300 K": [706, 507, 309, 116], "600 K": [757, 558, 360, 159], "900 K": [783, 585, 386, 186]}, "seebeck_coefficient_with_scattering_by_density_of_states_microvolt_per_K": {"300 K": [695, 497, 299, 107], "600 K": [742, 544, 345, 142], "900 K": [765, 567, 368, 165]}, "seebeck_coefficient_by_axis_microvolt_per_K": {"a": {"300 K": [760, 562, null, null], "600 K": [null, null, null, null], "900 K": [null, null, null, null]}, "b": {"300 K": [706, 508, 310, 117], "600 K": [756, 557, 358, 157], "900 K": [782, 583, 384, 184]}, "c": {"300 K": [703, 505, 307, 114], "600 K": [753, 555, 356, 155], "900 K": [778, 580, 381, 180]}}, "conductivity_over_relaxation_time_1e18_per_ohm_m_s": {"300 K": [0.0058, 0.058, 0.58, 5.5], "600 K": [0.005, 0.05, 0.5, 4.6], "900 K": [0.004, 0.04, 0.4, 3.6]}, "conductivity_over_relaxation_time_by_axis_1e18_per_ohm_m_s": {"a": {"300 K": [0.00015, 0.0015, null, null], "600 K": [null, null, null, null], "900 K": [null, null, null, null]}, "b": {"300 K": [0.011, 0.11, 1.1, 10], "600 K": [0.0093, 0.093, 0.93, 8.6], "900 K": [0.0074, 0.074, 0.74, 6.7]}, "c": {"300 K": [0.0064, 0.064, 0.64, 5.9], "600 K": [0.0054, 0.054, 0.53, 4.9], "900 K": [0.0042, 0.042, 0.42, 3.8]}}, "fermi_level_below_the_valence_band_top_eV": {"300 K": [-0.16, -0.1, -0.04, 0.05], "600 K": [-0.36, -0.24, -0.12, 0.02], "900 K": [-0.58, -0.4, -0.22, -0.02]}, "conductivity_mass_in_electron_masses": {"300 K": [4.8, 4.9, 4.9, 5.1], "600 K": [5.6, 5.6, 5.7, 6.1], "900 K": [7.0, 7.0, 7.1, 7.7]}, "seebeck_mass_in_electron_masses": {"300 K": [5.2, 5.2, 5.1, 4.3], "600 K": [3.8, 3.8, 3.8, 3.3], "900 K": [3.1, 3.1, 3.1, 2.8]}, "highest_power_factor_over_relaxation_time_1e10_W_per_m_K2_s": {"300 K": 8.4, "600 K": 12, "900 K": 13}, "doping_at_that_power_factor_per_cm3": {"300 K": 5e+20, "600 K": 7e+20, "900 K": 9e+20}, "seebeck_coefficient_at_that_power_factor_microvolt_per_K": {"300 K": 172, "600 K": 186, "900 K": 193}, "gap_of_these_bands_eV": 5.95}, "structure": {"cell": {"a": 13.68, "b": 8.154, "c": 5.032}, "sites": [["Y", "8d", 0.1255, 0.0096, 0.1605], ["Si", "4c", 0.1812, 0.25, 0.6222], ["Si", "4c", 0.4595, 0.25, 0.1246], ["O", "4c", 0.0797, 0.25, 0.4391], ["O", "4c", 0.1552, 0.25, 0.9336], ["O", "4c", 0.3995, 0.25, 0.8482], ["O", "8d", 0.0476, 0.5812, 0.7913], ["O", "8d", 0.2328, 0.0858, 0.5115]], "relaxed_in": "r²SCAN", "starting_structure": "a calculated one from the Materials Project"}, "ground_state": {"method": "r²SCAN", "program": "dft", "energy_above_hull_meV_per_atom": 5, "magnetic_order": "none"}, "notes_on_the_results": {"notes": ["The bands have a gap of 5.95 eV, against a gap of 5.95 eV without spin–orbit coupling.", "The sums count the calculated bands' states within 1.2 eV of the band edges, with BoltzTraP2's limit on the Fermi function's argument (fd._FD_XMAX) set to 60. For the second set, our script finds the mean squared velocity at each energy in bins of 0.005 meV, on up to eight randomly shifted k-meshes.", "BoltzTraP2 interpolated the bands from 306 k-points that symmetry leaves distinct, and misses further points near the edges by about 2 meV. The crystal's lattice planes lie up to 13.7 Å apart, so each k-point near a band edge was put on a line of 16 across the zone, at right angles to those planes. As a check, the sums were repeated with lines of half as many, and with a Fourier series that is smoother from one line to the next, each time with other random shifts. That changes the given tables of Seebeck coefficients and conductivities by 5% or less, with a coefficient's size taken as at least 86 μV/K and at most 500. Any that it changes by over 5%, or doesn't give, is null, as is an axis's coefficient wherever its conductivity is. So is any mass or power factor that rests on one, or itself changes by over 10%, or whose best doping isn't settled.", "The values without an axis are for grains of all orientations side by side. It can conduct under 5% as well along a as it does at best, so the coefficient there is of little use.", "The remaining notes are on the crystal's structure and ground state.", "The crystal lies 5 meV per atom above another structure of this formula, a measured one (COD 2013549) in space group C2/m."]}, "run_times": {"this_property": ["r²SCAN+SOC single point with band energies, 3 runs (44 atoms, 24 k-points): from 49 s (bands at 22 k-points) to 91 s (bands at 50 k-points) on 16 vCPUs, summing to 3.6 min.", "r²SCAN+SOC single point with band energies, 2 runs (44 atoms, 24 k-points, bands at 118 k-points): 3.0 to 6.8 min each on 16 vCPUs (Intel Xeon).", "BoltzTraP2, band interpolation and Boltzmann transport, 3 runs (44 atoms, 38 bands): from 20 s (165 irreducible k-points) to 29 s (306 irreducible k-points) on 4 vCPUs (Intel Xeon), summing to 72 s.", "Together these used 3.7 vCPU-hours."]}}